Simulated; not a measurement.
{"formula": "Ba3LaAu4", "space_group": "Pm", "property": "plasma frequency and Fermi velocity", "method": {"name": "r²SCAN", "program": "The DFT code and BoltzTraP2 26.3.1", "known_error": "In our tests on 28 metals, its plasma frequencies missed the measured ones by 13% in the median and were mostly too high, most of all in the magnets Fe and FeSn, at 1.7 and 2.6 times the measured."}, "notes": ["BoltzTraP2 interpolated the bands from 1691 irreducible k-points. The sums over the Fermi surface are at 300 K, without spin–orbit coupling. The plasma frequency is Drude's, unscreened. All electrons are taken to have one mean free path λ, which isn't calculated. Correlations that make electrons heavier are left out."], "structure": {"cell": {"a": 6.246, "b": 5.041, "c": 8.067, "beta": 92.89}, "sites": [["Ba", "1a", 0, 0, 0], ["Ba", "1a", 0.2072, 0, 0.4952], ["Ba", "1b", 0.4958, 0.5, 0.8769], ["La", "1b", 0.7069, 0.5, 0.3702], ["Au", "1a", 0.5248, 0, 0.1702], ["Au", "1a", 0.7099, 0, 0.6215], ["Au", "1b", 0.2021, 0.5, 0.2348], ["Au", "1b", 0.9761, 0.5, 0.7111]], "relaxed_in": "r²SCAN", "starting_structure": "a calculated one from the Open Quantum Materials Database"}, "values": {"plasma_frequency_eV": 2.76, "rms_fermi_velocity_1e5_m_per_s": 3.63, "resistivity_times_mean_free_path_1e-16_ohm_m2": 24.8, "lowest_plasma_frequency_eV": 2.5, "highest_plasma_frequency_eV": 2.92, "resistivity_times_mean_free_path_along_best_axis_1e-16_ohm_m2": 21.7, "resistivity_times_mean_free_path_along_worst_axis_1e-16_ohm_m2": 30.4}, "ground_state": {"method": "r²SCAN", "program": "dft", "energy_above_hull_meV_per_atom": 30, "magnetic_order": "none"}, "notes_on_the_results": {"notes": ["The plasma frequency is 2.92 eV along b, 2.84 at 4° from [10−1] and 2.50 at 10° from [101], with a root mean square of 2.76. On their own k-mesh, these sums have 0.70 states per eV and atom at the Fermi level.", "The resistivity times λ is 21.7 × 10⁻¹⁶ Ω m² along b, 23.7 along [10−1] and 30.4 at 14° from [101], with a harmonic mean of 24.8."]}, "run_times": {"this_property": ["r²SCAN single point with band energies, 8 runs (8 atoms, 160 k-points): from 19 s (bands at 91 k-points) to 48 s (bands at 846 k-points) on 16 vCPUs (AMD EPYC), summing to 4.4 min.", "BoltzTraP2, band interpolation and Boltzmann transport, 4 runs (8 atoms, 5 bands): from 3 s (91 irreducible k-points) to 12 s (1,691 irreducible k-points) on 4 vCPUs (AMD EPYC), summing to 22 s.", "Together these used 72 vCPU-minutes."]}}